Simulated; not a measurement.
{"formula": "Ti2WSi6", "space_group": "C222", "property": "optical response and colour of a metal", "method": {"name": "r²SCAN", "program": "dft", "known_error": "In our tests on 21 metals, its reflectance near 633 nm missed the measured one by 4 percentage points in the median, but by 19 to 28 in copper, TiN and AuAl₂, and in an earlier test by 38 in VN."}, "notes": ["The spectrum is that of independent particles, without local fields or spin–orbit coupling. The free electrons' damping isn't calculated, but taken as 0.1 eV. The transitions between bands are smeared by 0.1 eV, and their lifetimes, which would smooth peaks and dips, are left out.", "A reflectance is a flat surface's at normal incidence, and the colour is that of its mirror reflection in daylight. They and ε are means over polarisations. The film is free-standing and has that mean ε, and the sunlight is AM1.5G. The sphere is far smaller than the wavelength, and a value for a range is a mean over photon energy. The dip is the lowest clear local minimum from 390 to 750 nm, and its place is only rough.", "The lowest plasmon is taken as the first energy at which ε₁ rises through zero with an ε₂ under 2, or under 5 if that zero is sharp. The strongest peak of energy loss can lie far higher. Over 8 eV ε₁ often grazes zero, so the plasmon can be many eV wide, and another zero could have counted. Its energy hasn't been tested against measurement."], "values": {"unscreened_plasma_energy_of_free_electrons_eV": 3.73, "least_unscreened_plasma_energy_over_polarisations_eV": 3.54, "polarisation_of_plasmon_and_onset": "along c", "lowest_plasmon_eV": 20.53, "interband_onset_eV": null, "reflectance_percent": {"450 nm": 49, "550 nm": 49, "633 nm": 43, "650 nm": 44}, "permittivity_at_633_nm": {"ε1": 14, "ε2": 14}, "dip_in_reflectance": {"wavelength_nm": 630, "reflectance_percent": 43}, "interband_ε2": {"0.5 eV": 41, "0.75 eV": 26, "1 eV": 21, "1.25 eV": 18, "1.5 eV": 17, "2 eV": 14, "3 eV": 19, "5 eV": 23}, "colour_CIELAB": {"L*": 75, "a*": -4, "b*": -1, "C*": 4}, "sunlight_absorbed_by_an_opaque_piece_percent": 50, "daylight_through_a_10_nm_film_percent": 22, "width_of_hyperbolic_range_eV": 0.0, "absorption_of_a_small_sphere_in_water_um2_per_um3": {"400 to 700 nm": 8.1, "700 to 1350 nm": 5.3}, "mean_interband_ε2_from_800_to_2500_nm": 23}, "structure": {"cell": {"a": 4.686, "b": 8.118, "c": 6.481}, "sites": [["Ti", "4k", 0.25, 0.25, 0.6671], ["W", "2a", 0, 0, 0], ["Si", "4g", 0, 0.3346, 0], ["Si", "8l", 0.2355, 0.42, 0.3334]], "relaxed_in": "r²SCAN", "starting_structure": "a calculated one from the Materials Project"}, "ground_state": {"method": "r²SCAN", "program": "dft", "energy_above_hull_meV_per_atom": 4, "magnetic_order": "none"}, "notes_on_the_results": {"notes": ["The free electrons' plasma energy is 3.73 eV (3.6 along a, 3.5 along b and 4.0 along c). The plasmon is given for light polarised along c, where the crystal conducts best. That polarisation's ε₁ first rises through zero at 0.89 eV, but with an ε₂ of 25 that is too damped to count as a plasmon. The lowest zero that is sharp, or has little loss, is the plasmon at 20.53 eV.", "Up to 8 eV, the mean ε₂ of the transitions between bands has a local peak of 23 at 4.9 eV. For light polarised along c, the ε₂ of the transitions between bands is already over 1 at 0.3 eV, the lowest energy that is looked at, so no onset is given. A clear window, in which it stays under 1 just above the plasmon, is looked for only where the plasmon lies under 5 eV.", "Between 0.5 and 5 eV, a small sphere of it in water absorbs with its most prominent peak at 1.84 eV, where its cross-section for each volume is 6.4 μm² per μm³ and ε is 9.8 + 15i for the polarisation that absorbs most. By 5 eV that cross-section has risen further, to 22. The sphere's plasmon needs ε₁ near −3.5 and a small ε₂.", "From 5.09 eV to 5.27 eV, ε₁ is negative for one polarisation and positive for another. But to count as hyperbolic it has to be larger in size than ε₂ in both, and no such range is 0.05 eV wide. Within that stretch it comes nearest at 5.17 eV, where ε is 0.43 + 22i along a, 1.1 + 22i along b and −1.3 + 23i along c."]}, "run_times": {"this_property": ["r²SCAN single point with independent-particle optics (9 atoms, 480 k-points, 240-point k-mesh for the optics, 86 bands, k·p interpolation between the k-points): 62 s on 4 vCPUs (AMD EPYC)."]}}